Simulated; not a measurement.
{"formula": "KNi2Se3", "space_group": "R-3m", "property": "relaxed structure and formation energy", "method": {"name": "r²SCAN", "program": "dft", "known_error": "On compounds other than oxides and halides in our tests, it missed measured formation enthalpies by 0.06 eV per atom and volumes by 1.6% on average. Its competing phases and elements may have used any of our builds. Put on one zero, their energies agreed within 0.13 meV per atom in nine of ten, but about one magnetic run in fifty ended in another state."}, "notes": ["A learned potential took the relaxation's first steps, and DFT finished it. No distortion of lower symmetry was looked for, except any that an order of spins or orbitals brings, so the crystal may be unstable against one.", "The hull is built from a list of measured and predicted phases of these elements, in the same method. Most of those were relaxed by a learned potential and then loosely by DFT, which in a few left the potential's cell as it was.", "In our tests the cohesive energies of 22 transition metals missed by 0.4 eV per atom on average, and a compound carries its elements' errors in proportion.", "A label such as Ni1 counts that element's sites, in the structure's order.", "The formation energy is relative to bcc K, ferromagnetic fcc Ni and trigonal Se.", "Our list of phases has no other structure of this formula, so none was compared."], "caution": "Some of these results are doubtful; see the notes after them.", "values": {"formation_energy_eV_per_atom": -0.638, "energy_above_hull_meV_per_atom": 4, "cohesive_energy_eV_per_atom": 3.59, "band_gap_eV": 0.51, "gap_is_direct": true, "least_direct_gap_eV": 0.51, "density_g_per_cm3": 4.74, "volume_Å3_per_atom": 22.95, "magnetic_order": "none", "dimensions_of_bonding": 3, "is_polar": false, "nearest_neighbours_Å": {"Ni–Se": 2.32, "K–Ni": 3.32}, "neighbours": {"K": "3 Ni at 3.32 Å, 9 Se (3 at 3.41 and 6 at 3.77 Å) and 3 K at 4.21 Å [3 more Se at 4.31 Å]", "Ni1": "6 Se at 2.39 Å [NiSe₆ octahedron, angles 83 to 97°]", "Ni2": "4 Se at 2.32 Å and 2 K at 3.32 Å [NiSe₄ square, angles 86 to 94°]", "Se": "3 Ni (2 at 2.32 and 1 at 2.39 Å) and 3 K (1 at 3.41 and 2 at 3.77 Å)"}, "shortest_distances_of_other_pairs_Å": {"Ni–Ni": 3.48}, "lowest_mixture_of_other_formulas": [{"formula": "K2Ni3Se4", "space_group": "Fddd", "share_of_atoms": 0.583, "formation_energy_eV_per_atom": -0.746, "structure_is_from": "the Materials Project"}, {"formula": "Ni3Se4", "space_group": "Fd-3m", "share_of_atoms": 0.324, "formation_energy_eV_per_atom": -0.368, "structure_is_from": "the Materials Project"}, {"formula": "K2Se3", "space_group": "Cmc2_1", "share_of_atoms": 0.093, "formation_energy_eV_per_atom": -0.954, "structure_is_from": "the Materials Project"}], "energy_above_that_mixture_meV_per_atom": 4}, "structure": {"cell": {"a": 6.968, "c": 19.649}, "sites": [["K", "6c", 0, 0, 0.1986], ["Ni", "3a", 0, 0, 0], ["Ni", "9e", 0.5, 0, 0], ["Se", "18h", 0.1621, 0.8379, 0.6058]], "relaxed_in": "r²SCAN", "before_relaxation": {"source": "a calculated one, made by putting other elements into a structure from the Materials Project or the Crystallography Open Database and relaxing it with the learned potential PET-OMat", "space_group": "R-3m", "cell": {"a": 7.036, "c": 19.818}, "sites": [["K", "6c", 0, 0, 0.1989], ["Ni", "3a", 0, 0, 0], ["Ni", "9e", 0.5, 0, 0], ["Se", "18h", 0.1619, 0.8381, 0.6065]]}}, "notes_on_the_results": {"notes": ["With a gap as narrow as this crystal's, r²SCAN can put the wrong valley lowest, as it does in Ge.", "Through its 6 Se, Ni1 shares edges with 6 Ni. Through its 4 Se, Ni2 shares edges with 2 Ni, and corners with 4 Ni (Ni–Se–Ni 97°). That count leaves out K.", "The relaxed crystal is itself among the listed phases, one built by analogy with a form of KPt₂Se₃.", "No lower state came from starting with parallel spins.", "The band gap is direct, at the zone-boundary point k = (0, 0.5, 1). The valence bands are as high at a point near k = (0.11, 0.44, 1), to within 0.01 eV. Here k is in the reciprocal axes of the conventional cell.", "At its size, the gap in r²SCAN is typically 20 to 40% too narrow, by our tests, and can be under half the real one."]}, "run_times": {"relaxation_and_ground_state": ["r²SCAN single point, 5 runs (12 atoms): from 18 s (50 k-points, light settings) to 37 s (200 k-points) on 4 vCPUs (Intel Xeon), summing to 2.4 min.", "r²SCAN relaxation (12 atoms, 108 k-points, 3 steps): 9 s on 16 vCPUs (Intel Xeon).", "r²SCAN single point with band energies (12 atoms, 108 k-points, bands at 61 k-points): 14 s on 16 vCPUs (Intel Xeon).", "r²SCAN single point with band energies (12 atoms, 108 k-points, bands at 17 k-points): 27 s on 4 vCPUs (Intel Xeon).", "Together these used 17 vCPU-minutes."]}}